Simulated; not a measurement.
{"material": "amorphous SiO₂/largely crystalline HfO₂ with an oxide layer of 75% Pb and 25% V", "family": "dipole layers between amorphous silica and largely crystalline hafnia", "design": {"dopant": "Pb", "codopant": "V", "share": 25}, "added_cations_1e14_per_cm2": {"Pb": 5.44, "V": 1.81}, "method": "Learned potentials made this structure. NEP89 quenched the two films, and PET-MAD relaxed them, and then, with every mass set to 25 u, melted the middle of the stack at 5000 K, held it at 3200 K for 4.5 ps, cooled it to 1400 K in 9 ps and then to 100 K, and relaxed it. r²SCAN at 500 eV (PAW, Γ point, dipole correction) then relaxed it for up to 12 steps, towards 0.12 eV/Å. Atoms tagged 0 stayed where the potentials put them, and those tagged 2 moved as one body. The undoped stacks' and crystalline oxides' values were calculated beforehand in the DFT code, with the same PAW files. A threshold shift is the vacuum step of a blank, which is the same stack with a layer of HfO₂, less this stack's.", "check_against_measurements": "This method missed its check: for six elements, differences between mean shifts were 0.32 V off, where 0.25 was allowed and predicting no change gives 0.44. That supports a large change's direction, and not its size. The other quantities are unchecked. No measured shift was compared for Pb. No measured shift was compared for V.", "limits": "There is no silicon channel, gate metal or fixed charge, and the layer was put at the interface by hand. The potentials have no explicit long-range electrostatics. PET-MAD's energies favour large dipoles more than r²SCAN's do, so it probably exaggerates differences between layers. The slab's free faces can set its gap. The melt's height is fixed by an assumed volume for each oxide, which the added thickness mostly repeats.", "note": "This is one small glass. Its step scatters from glass to glass by 0.6 to 1.2 V, depending on the layer, so only the mean of many is a prediction. A state's shares are as the DFT code divides it among the atoms, and another division would give other shares.", "zero_of_the_shifts": "The blank only adds HfO₂ to HfO₂, which should shift nothing, yet its vacuum step lies 0.26 ± 0.05 V from that of the stack with no layer, for an unknown cause. So the zero of these shifts is unsure by about that much, and those from the blank were mostly more negative than the measured ones.", "threshold_shift_of_all_cells_V": {"mean": -0.784, "standard_error": 0.07, "cells": 127, "mean_from_the_stack_with_no_layer": -0.523}, "r2SCAN": {"vacuum_step_hafnia_less_silica_eV": -1.2, "slab_gap_eV": 1.768, "highest_filled_state_shares": {"Si": 0.0, "O": 0.81, "Hf": 0.03, "Pb": 0.15, "V": 0.02}, "lowest_empty_state_shares": {"Si": 0.0, "O": 0.23, "Hf": 0.03, "Pb": 0.0, "V": 0.74}, "threshold_shift_V": -0.632, "largest_force_left_eV_per_angstrom": 0.082, "dopants": {"Pb": {"effective_coordination_number": 3.12, "oxygen_bond_angstrom": 2.274, "share_of_its_oxygens_on_Si": 0.24, "share_of_its_oxygens_on_Hf": 0.71}, "V": {"effective_coordination_number": 4.35, "oxygen_bond_angstrom": 1.774, "share_of_its_oxygens_on_Si": 0.0, "share_of_its_oxygens_on_Hf": 0.9}}, "Si_O_Si_bridges": 46, "oxygens_on_one_Si": 4, "O_O_bonds": 0}, "structure_from_the_learned_potentials": {"cell_angstrom": [10.5, 10.5, 30.0], "elements": "Si O O O O Si O Si O O O O O O O O Si O O O O Si Si O Si Si Si Si O O O O O O O O O Si O O O Si Si O O O Si O Si Si Si Si O O Si O O O O O O O Si Si O O Si Si O Si O O Hf O O O Hf O O Hf O Hf Hf Hf O O O Hf Hf Hf O O O O O O O O O O O Hf O Hf Hf O O O Hf Hf O Hf O Hf O O O O O Hf Hf O O O O O Hf O O O O Hf Hf O Hf O O O O O O O Hf Hf O O O O O Pb Pb V O Pb Pb O Pb O V O Pb O O", "tags": "1111100110011010000000000111011101111111110010011001101101101011000000012121111111212112121212121221222211211111112122222122211122122111222212221111111111111111111", "positions_angstrom": [[1.668, 8.873, 12.658], [5.586, 3.635, 10.947], [8.319, 9.957, 13.09], [2.009, 7.913, 11.373], [4.121, 10.416, 10.512], [8.188, 0.898, 6.899], [1.486, 5.811, 5.25], [2.834, 0.585, 11.158], [10.377, 6.25, 11.334], [5.612, 6.841, 7.246], [10.018, 4.666, 8.509], [7.956, 3.248, 9.733], [9.575, 4.718, 13.275], [2.063, 1.444, 7.87], [8.731, 9.02, 10.554], [3.98, 1.221, 5.921], [5.26, 0.381, 6.492], [0.76, 6.857, 7.565], [5.217, 0.581, 8.092], [10.128, 4.132, 6.003], [8.543, 2.496, 7.226], [6.962, 6.324, 8.045], [1.515, 7.2, 6.159], [6.756, 0.891, 6.087], [4.861, 9.972, 9.201], [1.496, 6.389, 11.192], [9.162, 2.31, 10.338], [8.435, 1.096, 13.042], [9.312, 0.175, 5.925], [3.196, 2.174, 11.223], [7.776, 5.188, 11.502], [2.334, 5.601, 12.311], [3.102, 7.544, 6.373], [0.089, 9.155, 12.468], [5.333, 1.554, 12.582], [2.469, 10.307, 12.539], [6.27, 9.416, 9.802], [10.34, 3.331, 12.807], [1.598, 0.225, 10.181], [10.123, 1.535, 9.274], [6.455, 5.457, 9.315], [4.574, 2.782, 11.897], [1.259, 4.335, 5.963], [4.125, 8.691, 8.508], [1.763, 5.764, 9.737], [7.865, 5.227, 7.18], [2.407, 1.551, 6.24], [8.604, 7.354, 12.726], [9.066, 5.861, 12.206], [0.943, 5.465, 8.386], [9.067, 4.085, 7.258], [7.75, 9.156, 9.243], [7.504, 1.589, 14.253], [0.387, 9.993, 7.789], [9.05, 8.841, 12.143], [9.819, 1.924, 13.456], [1.448, 0.438, 5.544], [8.348, 1.396, 11.43], [4.042, 3.772, 13.101], [7.754, 7.709, 8.478], [10.165, 3.254, 11.2], [8.077, 10.421, 8.244], [6.934, 4.352, 10.386], [2.588, 4.467, 13.412], [0.643, 8.482, 5.606], [5.111, 9.277, 6.168], [0.287, 9.986, 6.166], [4.492, 8.036, 7.051], [2.027, 2.975, 5.506], [0.948, 0.635, 8.79], [1.867, 4.512, 7.466], [1.402, 3.368, 13.159], [8.456, 9.734, 23.212], [6.033, 2.676, 20.907], [4.575, 9.727, 24.698], [8.759, 9.725, 21.042], [10.16, 0.911, 20.652], [1.183, 8.224, 19.198], [7.685, 9.756, 17.248], [2.365, 6.326, 19.294], [8.835, 7.946, 19.131], [4.941, 7.951, 20.635], [0.622, 0.973, 24.309], [1.562, 7.965, 16.024], [7.341, 0.985, 22.928], [6.598, 4.421, 19.224], [8.772, 6.223, 21.075], [5.873, 0.98, 24.322], [7.536, 6.275, 19.425], [3.213, 6.218, 23.218], [3.395, 9.753, 21.129], [1.766, 9.72, 24.736], [6.074, 6.245, 20.904], [4.576, 6.222, 24.699], [3.491, 6.329, 21.093], [1.768, 6.218, 24.736], [1.54, 4.468, 19.304], [7.021, 6.234, 24.75], [1.771, 2.719, 24.735], [1.158, 0.488, 19.202], [4.626, 4.478, 22.734], [0.624, 7.971, 24.313], [4.622, 0.975, 22.737], [0.623, 4.471, 24.312], [2.128, 2.485, 19.011], [5.969, 9.711, 20.784], [4.579, 2.73, 24.691], [4.068, 5.217, 18.952], [7.473, 2.591, 19.45], [10.129, 7.944, 20.653], [9.249, 4.653, 19.021], [4.863, 0.996, 20.59], [7.842, 5.873, 17.222], [10.442, 4.43, 20.656], [9.868, 0.985, 22.725], [3.532, 2.753, 20.794], [9.873, 7.979, 22.729], [4.626, 7.97, 22.74], [9.826, 9.734, 24.683], [5.872, 4.48, 24.324], [8.459, 6.234, 23.217], [1.977, 8.17, 14.064], [7.344, 7.982, 22.932], [7.022, 2.732, 24.744], [7.018, 9.732, 24.741], [0.856, 9.657, 21.133], [4.972, 4.498, 20.593], [3.586, 8.321, 19.135], [2.095, 0.97, 22.921], [9.827, 6.228, 24.69], [8.786, 2.716, 21.014], [8.457, 2.735, 23.213], [3.212, 9.721, 23.219], [3.198, 3.059, 17.354], [7.502, 9.652, 19.271], [6.311, 7.9, 19.007], [9.87, 4.482, 22.728], [2.099, 7.969, 22.928], [7.343, 4.487, 22.933], [2.095, 4.47, 22.922], [0.803, 6.285, 20.77], [9.829, 2.73, 24.685], [5.874, 7.978, 24.326], [3.211, 2.722, 23.214], [0.807, 2.574, 20.751], [2.517, 4.855, 14.955], [10.035, 4.513, 16.176], [10.177, 8.236, 16.174], [2.368, 9.589, 16.67], [1.536, 2.728, 15.853], [9.275, 0.93, 16.781], [2.116, 9.639, 19.79], [0.519, 2.416, 17.797], [5.452, 1.539, 14.68], [8.079, 7.975, 15.913], [3.525, 0.624, 19.045], [4.374, 9.736, 17.422], [6.294, 0.984, 19.043], [8.856, 4.459, 17.287], [7.986, 2.927, 17.317], [4.174, 5.009, 16.69], [8.862, 0.909, 19.079], [2.4, 6.545, 17.214]]}, "structure_after_r2SCAN": {"cell_angstrom": [10.5, 10.5, 30.0], "elements": "Si O O O O Si O Si O O O O O O O O Si O O O O Si Si O Si Si Si Si O O O O O O O O O Si O O O Si Si O O O Si O Si Si Si Si O O Si O O O O O O O Si Si O O Si Si O Si O O Hf O O O Hf O O Hf O Hf Hf Hf O O O Hf Hf Hf O O O O O O O O O O O Hf O Hf Hf O O O Hf Hf O Hf O Hf O O O O O Hf Hf O O O O O Hf O O O O Hf Hf O Hf O O O O O O O Hf Hf O O O O O Pb Pb V O Pb Pb O Pb O V O Pb O O", "tags": "1111100110011010000000000111011101111111110010011001101101101011000000012121111111212112121212121221222211211111112122222122211122122111222212221111111111111111111", "positions_angstrom": [[1.668, 8.912, 12.644], [5.627, 3.649, 10.987], [8.333, 9.991, 13.103], [2.02, 7.947, 11.363], [4.13, 10.442, 10.506], [8.188, 0.898, 6.899], [1.486, 5.811, 5.25], [2.849, 0.619, 11.156], [10.393, 6.281, 11.329], [5.612, 6.841, 7.246], [10.018, 4.666, 8.509], [7.99, 3.274, 9.748], [9.616, 4.74, 13.276], [2.063, 1.444, 7.87], [8.719, 9.03, 10.56], [3.98, 1.221, 5.921], [5.26, 0.381, 6.492], [0.76, 6.857, 7.565], [5.217, 0.581, 8.092], [10.128, 4.132, 6.003], [8.543, 2.496, 7.226], [6.962, 6.324, 8.045], [1.515, 7.2, 6.159], [6.756, 0.891, 6.087], [4.861, 9.972, 9.201], [1.509, 6.422, 11.181], [9.196, 2.334, 10.35], [8.466, 1.127, 13.056], [9.312, 0.175, 5.925], [3.22, 2.207, 11.217], [7.807, 5.215, 11.514], [2.343, 5.631, 12.297], [3.102, 7.544, 6.373], [0.096, 9.213, 12.429], [5.31, 1.585, 12.639], [2.482, 10.339, 12.533], [6.266, 9.411, 9.798], [10.384, 3.352, 12.814], [1.613, 0.249, 10.178], [10.13, 1.546, 9.269], [6.474, 5.461, 9.323], [4.583, 2.815, 11.922], [1.259, 4.335, 5.963], [4.125, 8.691, 8.508], [1.767, 5.78, 9.729], [7.865, 5.227, 7.18], [2.407, 1.551, 6.24], [8.637, 7.383, 12.745], [9.096, 5.892, 12.219], [0.943, 5.465, 8.386], [9.067, 4.085, 7.258], [7.748, 9.156, 9.245], [7.529, 1.64, 14.257], [0.387, 9.993, 7.789], [9.056, 8.872, 12.15], [9.855, 1.951, 13.459], [1.448, 0.438, 5.544], [8.379, 1.428, 11.445], [4.053, 3.826, 13.108], [7.754, 7.709, 8.478], [10.22, 3.265, 11.206], [8.077, 10.421, 8.244], [6.962, 4.371, 10.406], [2.609, 4.532, 13.43], [0.643, 8.482, 5.606], [5.111, 9.277, 6.168], [0.287, 9.986, 6.166], [4.492, 8.036, 7.051], [2.027, 2.975, 5.506], [0.948, 0.635, 8.79], [1.867, 4.512, 7.466], [1.438, 3.406, 13.202], [8.471, 9.966, 23.317], [6.036, 2.898, 21.01], [4.59, 9.959, 24.803], [8.769, 9.958, 21.14], [10.154, 1.154, 20.758], [1.174, 8.469, 19.309], [7.725, 9.965, 17.371], [2.355, 6.544, 19.392], [8.833, 8.17, 19.249], [4.939, 8.173, 20.739], [0.636, 1.205, 24.414], [1.542, 8.085, 16.027], [7.356, 1.217, 23.034], [6.59, 4.651, 19.33], [8.788, 6.441, 21.179], [5.888, 1.212, 24.428], [7.53, 6.504, 19.536], [3.228, 6.45, 23.323], [3.404, 9.97, 21.235], [1.781, 9.952, 24.842], [6.079, 6.473, 21.015], [4.59, 6.454, 24.805], [3.495, 6.559, 21.187], [1.783, 6.45, 24.842], [1.528, 4.69, 19.407], [7.036, 6.466, 24.856], [1.786, 2.951, 24.841], [1.125, 0.704, 19.306], [4.64, 4.71, 22.84], [0.638, 8.203, 24.419], [4.636, 1.207, 22.842], [0.638, 4.703, 24.418], [2.113, 2.71, 19.115], [5.968, 9.941, 20.891], [4.593, 2.962, 24.797], [4.064, 5.444, 19.048], [7.465, 2.821, 19.548], [10.135, 8.17, 20.758], [9.239, 4.875, 19.114], [4.865, 1.223, 20.686], [7.828, 6.13, 17.34], [10.432, 4.664, 20.756], [9.883, 1.217, 22.83], [3.536, 2.978, 20.881], [9.888, 8.211, 22.835], [4.641, 8.202, 22.845], [9.841, 9.966, 24.788], [5.887, 4.712, 24.43], [8.474, 6.466, 23.323], [1.944, 8.212, 14.059], [7.358, 8.214, 23.037], [7.036, 2.964, 24.85], [7.033, 9.964, 24.847], [0.872, 9.896, 21.269], [4.975, 4.725, 20.693], [3.573, 8.545, 19.237], [2.11, 1.202, 23.026], [9.842, 6.461, 24.796], [8.789, 2.955, 21.115], [8.472, 2.967, 23.319], [3.226, 9.953, 23.324], [3.187, 3.266, 17.45], [7.497, 9.878, 19.388], [6.303, 8.13, 19.118], [9.885, 4.714, 22.834], [2.114, 8.201, 23.033], [7.358, 4.719, 23.039], [2.11, 4.702, 23.028], [0.81, 6.516, 20.867], [9.844, 2.962, 24.79], [5.889, 8.21, 24.432], [3.226, 2.954, 23.32], [0.806, 2.804, 20.857], [2.543, 4.971, 14.96], [10.005, 4.748, 16.278], [10.168, 8.36, 16.204], [2.355, 9.71, 16.643], [1.536, 2.907, 15.944], [9.292, 1.142, 16.894], [2.106, 9.873, 19.925], [0.526, 2.629, 17.894], [5.485, 1.673, 14.735], [8.052, 8.2, 16.01], [3.493, 0.812, 19.154], [4.32, 9.914, 17.5], [6.279, 1.212, 19.143], [8.828, 4.7, 17.383], [7.967, 3.163, 17.413], [4.154, 5.204, 16.786], [8.855, 1.152, 19.184], [2.368, 6.718, 17.296]]}, "run_times": ["melt and quench of 2 cells with the learned potential PET-MAD, 64 runs (163 atoms): 3,244 to 5,828 s each on 4 vCPUs (AMD EPYC, Intel Xeon).", "r²SCAN relaxation, 127 runs (163 atoms): 108 to 819 s each on 16 vCPUs (AMD EPYC, Intel Xeon).", "HSE06 single point, 4 runs (163 atoms): 756 to 891 s each on 16 vCPUs (AMD EPYC)."]}